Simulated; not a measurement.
{"formula": "Rb2LiTiCl6", "space_group": "C2/m", "property": "orbital make-up of the electronic states", "method": {"name": "r²SCAN+U+rVV10 (U = 1.4 eV on Ti), with Löwdin's projections of the states", "program": "our DFT code", "known_error": "In our tests on eleven compounds of Cr to Ni, VASP's U, which acts on other orbitals than our DFT code's, gave the d states 1 to 9 points more of the valence edge, in one made the lowest empty state another band's, and moved the d states' centre up by up to 0.4 eV and the anion's p down by up to 0.6 in the five where those were compared, while another choice of orbitals often changes a share by 10 to 60% of itself."}, "notes": ["Our DFT code projects the states on free atoms' orbitals, made orthogonal by Löwdin's method, and our own script averages over energy, so counts and shares are approximate.", "A shell's centre is the mean energy of the middle 80% of its filled states, over all its element's atoms, and its marks are the means around their 10% and 90% points. Its count includes its share of the bonds, so a formally empty shell has one too.", "Energies are from the valence-band top, and states are counted down to −17 eV. A shell may have gaps between its marks, so its centre is a mean and needn't be a level. Weight in a distant band can pull a mark far out, and the centre too.", "The U lowers the filled states of the shell that it acts on and raises the empty ones, so these figures depend on its size.", "The shares of the highest filled and the lowest empty state are means over any states that are degenerate with them. Those within 0.3 eV can differ, since a flatter band nearby can outweigh that state.", "The rest of the states lies in shells that aren't named, such as most elements' outer s, or in no orbital, as between the atoms. Most metals' empty p shells aren't projected on, so their neighbours' counts and shares take in part of that weight.", "These states are calculated without spin–orbit coupling, which would split Rb 4p.", "The remaining notes are on the crystal's structure and ground state.", "In our tests on five chlorides and bromides, the gap in r²SCAN with a U was up to 1.5 eV too narrow.", "r²SCAN+U+rVV10 can choose the wrong magnetic order, or give one to a crystal that really has none.", "A U can give moments to a compound with one d electron that really has none, as it does the metal SrVO₃, and VO₂, whose ions really pair.", "With a U, an order of the d orbitals can distort a crystal far more than it really does."], "caution": "The crystal's structure or ground state is in some doubt; see the notes after the results.", "values": {"filled_shells": {"Rb 4p": {"electrons_per_atom": 6.0, "centre_eV": -10.2, "lower_mark_eV": -10.2, "upper_mark_eV": -10.2}, "Ti 3d": {"electrons_per_atom": 2.4, "centre_eV": null, "lower_mark_eV": null, "upper_mark_eV": 0.0}, "Cl 3p": {"electrons_per_atom": 5.6, "centre_eV": -3.02, "lower_mark_eV": -4.2, "upper_mark_eV": -1.9}}, "shares_within_0.3_eV_of_the_valence_band_top_percent": {"Ti 3d": 76, "Cl 3p": 22, "the rest": 2}, "shares_within_0.3_eV_of_the_conduction_band_bottom_percent": {"Ti 3d": 87, "Cl 3p": 11, "the rest": 3}, "shares_of_the_highest_filled_state_percent": {"Ti 3d": 75, "Cl 3p": 24, "the rest": 2}, "shares_of_the_lowest_empty_state_percent": {"Ti 3d": 86, "Cl 3p": 10, "the rest": 4}}, "structure": {"cell": {"a": 12.109, "b": 6.962, "c": 5.945, "beta": 90.57}, "sites": [["Rb", "4i", 0.3318, 0, 0.7489], ["Li", "2a", 0, 0, 0], ["Ti", "2c", 0, 0, 0.5], ["Cl", "4i", 0.1629, 0, 0.2601], ["Cl", "8j", 0.0809, 0.2453, 0.7387]], "relaxed_in": "r²SCAN+U+rVV10 (U = 1.4 eV on Ti)", "starting_structure": "a calculated one, made by putting other elements into a structure from the Materials Project or the Crystallography Open Database and relaxing it with the learned potential PET-OMat"}, "ground_state": {"method": "r²SCAN+U+rVV10", "program": "our DFT code", "energy_above_hull_meV_per_atom": 0, "magnetic_order": "antiferromagnetic", "kind_of_order_is_decided_in_this_method": false}, "notes_on_the_results": {"notes": ["Part of Ti 3d lies far down, among the s bands, which pull its lower mark down to −7.5 eV, and can pull its centre too, which comes out at −2.63 eV, so neither is given as a value.", "The highest energy at which Rb 4p holds most of the states is −10.14 eV, and the next band begins 5.10 eV above that.", "The remaining notes are on the crystal's structure and ground state.", "The crystal's relaxation began in space group P-3m1 with 10 atoms in the primitive cell, and didn't keep that symmetry.", "The magnetic order is undecided, since the lowest states are too close to rank with confidence.", "The gap depends on the order: in r²SCAN+U+rVV10 and on the same k-points, another state, with a net moment of 1.0 μB per formula unit, has a gap that is 0.21 eV narrower.", "The electrons with a U may settle in several states, and this is the lowest that a search found in this cell."]}, "run_times": {"this_property": ["Our DFT code, r²SCAN+U+rVV10 single point with density of states (20 atoms, 4×4×4 k-mesh, 9×9×9 k-mesh for the density of states, spin-polarised): 5.3 min on 16 vCPUs (Intel Xeon)."]}}